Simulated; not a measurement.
{"title": "HCl splitting its H–Cl bond, from starts over ZrCl₂ and O, on bare monoclinic ZrO₂(001) (after 2 HCl)", "sort": "a cation's further halogenation", "process": "chemical etching, by neutral molecules or atoms in a vacuum, with no ions, light or solvent", "equation": "*ZrCl₂ + HCl(g) → *ZrCl₂–Cl + H (on 1 O), where Cl101 is shared with Zr87", "notation": "A star marks an atom that is bound to the rest of the solid, a dot a dangling bond, and (g) one molecule or atom in the gas. A cation is written with every halogen that touches it, shared ones included, and without its other anions, so that isn't its valence.", "surface": "bare monoclinic ZrO₂(001). The surface had already been through *Zr + *O + HCl(g) → *Zr–Cl + *O–H. Then came *ZrCl + *O + HCl(g) → *ZrCl–Cl + *O–H. Each earlier step gave the lowest such product that a search found, whatever its barrier.", "molecules": ["HCl, hydrogen chloride"], "series": [{"series": "A molecule parts over two of the surface's atoms (the etchant: HCl; the proton's relay: none; the earlier steps: 2 × HCl on one cation; the atoms to which its halves are drawn: a cation and O)", "what_changes": "the surface and its site", "here": "bare monoclinic ZrO₂(001); Zr and O"}, {"series": "A molecule parts over two of the surface's atoms (the etchant: HCl; the proton's relay: none; the surface: bare monoclinic ZrO₂(001); the atoms to which its halves are drawn: Zr and O; the earlier steps' gas: HCl)", "what_changes": "the number of earlier steps on that atom", "here": "2"}, {"series": "A molecule parts over two of the surface's atoms (the etchant: HX; the proton's relay: none; the surface: bare monoclinic ZrO₂(001); the earlier steps: 2 × HX on one Zr; the atoms to which its halves are drawn: Zr and O)", "what_changes": "the halogen X", "here": "Cl"}], "method": {"slab": "The slab was cut from the bulk crystal, with 4 trilayers, of which the lowest is held. Its back is bare and relaxed. For this record DFT relaxed all but the 24 held atoms of the slab's 100 (Zr₃₂H₂O₆₄Cl₂), in a periodic cell of 10.26 by 10.46 Å at 90° (1.07 nm²) that is 25 Å high. The cell's sides and the held atoms' places were set beforehand, with our DFT code, another plane-wave PAW code.", "dft": "Plane-wave PAW DFT in VASP 6.6.1, with a cutoff of 500 eV, the Γ point alone, Gaussian smearing of 0.01 eV and a dipole correction. Each gas is one molecule in a box, at the same cutoff. The PAW datasets are VASP's Cl_h, H_GW, O_GW_new and Zr_sv_GW, whose projectors are applied in real space on slabs. Structures were converged on r²SCAN+rVV10's own forces, to 0.03 eV/Å unless a doubt says otherwise, by our optimiser, in which a learned potential only chooses the next point. Each energy is then a single point from a fresh start, with its total moment held at a whole number. Where a closed shell on a slab had orbitals that polarise easily, or a narrow gap, a start with opposed moments was tried too, and a triplet if that won, if the gap was narrow or, in r²SCAN+rVV10, if one atom had filled and empty levels close together. A molecule with a small gap was tried at other total moments. Other methods began from r²SCAN+rVV10's moments, and on a slab kept an open shell's total. The lowest state is given, and that search can miss a lower one. The values in HSE06-D3(BJ), rev-vdW-DF2 and RPBE are such single points on r²SCAN+rVV10's structures, and not those methods' own minima or saddles. RPBE has no dispersion term, so can put a state that dispersion binds, as it does a large adsorbed molecule, far too high. Short launches in RPBE start each run, seed its spins, and print the charges of r²SCAN+rVV10's orbitals, which they then hold still. Their energies and forces, of which VASP can warn, aren't used. HSE06's exact exchange is on VASP's coarser grid (PRECFOCK = Fast), which by an estimate puts about 1% of such cases off by 0.02 to 0.05 eV, or over 10% of a small value.", "search": "Paths were searched with the potential PET-MAD (PET-MAD-S 1.6, learned from r²SCAN without spin), with D3(BJ) added. From 7 choices of reacting atoms it relaxed 80 poses with the bonds half made, tried to climb from 10 of them to saddles, and drove the bonds from 10 other starts, and found 9 paths, repeats included. The choices were of these sorts: over two bonded atoms; over two atoms that aren't bonded. One of the lowest paths was then tried in DFT. A lower path, or another reaction altogether, may exist. Any barrier between the gas and the path's start wasn't searched for in DFT. Beside those counts, a second search from 26 new starts, with another learned potential, offered DFT two further paths.", "zero_point_terms": "They are harmonic, from the vibrations of 6 atoms at and around the reacting bonds, with all the others held. DFT's are from central differences of 0.03 Å, which soften the turning of an X–H, so that a free H₂'s or HF's reads up to about 200i cm⁻¹. "}, "known_errors": ["This sort of step hasn't been checked against measurements. Where 17 saddles from the same search were set against experiments, mostly for small molecules on silicon and metals, r²SCAN+rVV10's energy from the gas was off by 0.38 eV on average (70% of their mean size), and too low in 16. These checks, and any counts of repeated searches, are from calculations in our DFT code, another code. The quickest 26 of 28 steps that were searched afresh in both codes had the same sort of outcome, though in one a search found only a part of the path. Their r²SCAN+rVV10 barriers and other energies differed by a mean 0.018 eV (under 2%), and by at most 0.05 eV but for two reaction energies (0.13 and 0.28 eV), whose searches probably found different products. The other 2 weren't compared.", "In a random 44 steps with a whole barrier, a harder search from another seed moved that by a mean 0.04 eV (3%), and lowered no highest saddle by over 0.05 eV, but in two it found only a barrier 0.3 or 0.5 eV (5 or 48%) higher. Of eight with a partial or stray path, it lowered one by 1.05 eV (75% of those barriers' mean). Of 11 with no barrier, it gave a saddle in one. ", "Energies are electronic ones, extrapolated to no smearing, with no zero-point, thermal or entropy terms and no spin–orbit coupling. They hold for this slab and coverage, and the slab's size wasn't varied for this case.", "A surface that earlier steps prepared may not be in its lowest form. "], "reacting_bonds": {"mechanism_searched": "The molecule's Cl goes to Zr. Its H is drawn towards O, but may end elsewhere.", "site_and_mechanism": "over two atoms that aren't bonded", "bonds_to_form": ["Zr81–Cl101"], "bonds_to_break": ["Cl101–H102"], "pairs_that_the_search_drew_together": ["O90–H102"]}, "outcome": "No barrier was found along this path. DFT followed it downhill to the reacted state. It starts 0.29 eV below the reactants apart, with the gas's nearest atom 2.7 Å from one of the surface's.", "values": [{"quantity": "barrier from the path's start to its end", "definition": "No saddle was found, in r²SCAN+rVV10. The other methods didn't test that.", "eV": {"r²SCAN+rVV10": 0.0}}, {"quantity": "reaction energy", "definition": "The energy of the path's end less that of the reactants apart. It's negative where the step releases energy. The product is the minimum in which this path ends, and may not be the lowest.", "eV": {"r²SCAN+rVV10": -1.4, "HSE06-D3(BJ)": -1.37, "rev-vdW-DF2": -1.19, "RPBE": -0.33}, "agreement": "The slab's 3 methods with dispersion agree on the sign, and span 0.21 eV, or 15% of r²SCAN+rVV10's value. RPBE, without dispersion, has the same sign as r²SCAN+rVV10.", "zero_point_term_to_add_eV": {"r²SCAN+rVV10": 0.14}}, {"quantity": "reaction energy to the lowest product found", "definition": "The energy of the same bond's splitting, to the lowest product of a separate search over sites and conformers, which a learned potential proposed and DFT relaxed. No path to that product was calculated. This case's series take this value. Its route or site: over two atoms that aren't bonded. In it Zr81 is bonded to O93, O79, O69, O73, O65, Cl97, Cl99 and Cl101; O90 is bonded to H102, Zr82 and Zr87; Cl101 is bonded to Zr87 and Zr81; H102 is bonded to O90.", "eV": {"r²SCAN+rVV10": -1.42, "HSE06-D3(BJ)": -1.43, "rev-vdW-DF2": -1.21, "RPBE": -0.49}, "agreement": "The slab's 3 methods with dispersion agree on the sign, and span 0.22 eV, or 15% of r²SCAN+rVV10's value. RPBE, without dispersion, has the same sign as r²SCAN+rVV10."}], "states": {"about": "All of these are r²SCAN+rVV10's, unless a key names another method. An atom's number is its place in the cell, and a bonded neighbour is any atom within about 1.3 times the sum of the covalent radii, which at a saddle can be a mere contact. Energies count from the surface before the step, with any arriving gas far away. Stiff vibrations are the harmonic ones above 1300 cm⁻¹, of the atoms around the reacting bonds alone. A slab's gap and edges are those of the whole thin slab at its k-points, surface states and underside included, so they aren't the material's own. Where a molecule has no bound empty level, its LUMO is a state of its box. The dipole is the whole cell's, and is positive where its positive end is on top. Bader's charges are from VASP's smooth valence density, in basins that critic2 found, and in tests lay up to 0.23 e from those of our DFT code (about 6% of Si's, and 10% of H's). ", "in_order": [{"state": "the surface before the step", "is": "a minimum", "bonded_neighbours_Å": {"Zr81": "O93 1.99, O79 2.04, O73 2.14, O69 2.17, O65 2.37, Cl97 2.66, Cl99 2.79", "O90": "Zr82 1.98, Zr87 2.01"}, "bader_charges_e": {"Zr81": 2.61, "O90": -1.26}, "gap_eV": {"r²SCAN+rVV10": 3.92, "HSE06-D3(BJ)": 4.94}, "band_edges_from_the_vacuum_eV": {"r²SCAN+rVV10": {"highest_filled": -7.58, "lowest_empty": -3.65}, "HSE06-D3(BJ)": {"highest_filled": -8.24, "lowest_empty": -3.31}}, "dipole_e_Å": -0.17}, {"state": "the arriving gas", "is": "a molecule of HCl", "lengths_Å": {"Cl101–H102": 1.28}, "stiff_vibrations_per_cm": [2979], "bonded_neighbours_Å": {"Cl101": "H102 1.28", "H102": "Cl101 1.28"}, "bader_charges_e": {"Cl101": -0.3, "H102": 0.3}, "homo_lumo_gap_eV": {"r²SCAN+rVV10": 7.79, "HSE06-D3(BJ)": 8.3}}, {"state": "the path's start", "is": "no minimum, but the point from which DFT's free relaxation began, as the potential's search placed it", "energy_eV": -0.29, "lengths_Å": {"Zr81–Cl101": 4.41, "Cl101–H102": 1.28, "O90–H102": 2.81}}, {"state": "the path's end", "is": "a minimum", "energy_eV": -1.4, "lengths_Å": {"Zr81–Cl101": 2.79, "Cl101–H102": 2.39, "O90–H102": 3.0}, "stiff_vibrations_per_cm": [3599], "bonded_neighbours_Å": {"Zr81": "O79 2.04, O69 2.16, O73 2.16, O93 2.24, O65 2.29, Cl97 2.71, Cl99 2.73, Cl101 2.79", "O90": "Zr82 1.95, Zr87 2.03", "Cl101": "Zr87 2.71, Zr81 2.79", "H102": "O93 0.97"}, "bader_charges_e": {"Zr81": 2.64, "O90": -1.25, "Cl101": -0.7, "H102": 0.68, "sum over the atoms from the gas": -0.02}, "gap_eV": {"r²SCAN+rVV10": 3.84, "HSE06-D3(BJ)": 4.82}, "dipole_e_Å": -0.21, "other_bonds_since_the_reactants": "O68–Zr85, Zr87–Cl101 and O93–H102 formed"}]}, "structures": {"about": "Positions in Å of the reacting groups and the atoms that hold them, with the vacuum along +z. The minima and saddles are r²SCAN+rVV10's. The slab is periodic in its plane, so two bonded atoms may be printed a cell apart.", "the path's start": "O65 0.95 3.59 13.07; O69 2.97 1.27 13.35; O73 3.33 3.89 13.89; O79 0.30 1.55 14.41; Zr81 2.05 2.48 14.89; Zr82 1.54 -2.45 14.89; Zr87 -0.96 0.15 15.05; O90 0.41 -1.13 15.83; O93 2.83 0.96 15.92; Cl97 0.61 4.33 16.15; Cl99 3.48 3.70 16.91; Cl101 0.62 0.88 18.74; H102 1.44 0.12 18.12", "the path's end": "O65 0.91 3.58 13.13; O69 2.95 1.28 13.38; O73 3.27 3.87 13.91; O79 0.32 1.41 14.17; Zr81 1.93 2.46 14.86; Zr82 1.58 -2.47 14.86; Zr87 -0.90 0.19 15.17; O90 0.40 -1.23 15.81; O93 2.92 0.72 15.85; Cl97 0.79 4.62 16.05; Cl99 3.48 3.52 16.84; Cl101 0.43 1.63 17.05; H102 2.57 0.61 16.75"}, "run_times": ["search for the lowest product with the learned potential PET-MAD and D3(BJ), 3 runs (98 to 102 atoms): 311 to 453 s each on 16 vCPUs (AMD EPYC).", "r²SCAN+rVV10 relaxation in VASP, with the learned potential PET-MAD choosing the steps, 9 runs (96 to 102 atoms): 295 to 1,398 s each on 32 vCPUs (AMD EPYC, Intel Xeon).", "r²SCAN+rVV10 single point in VASP, after a rough start in RPBE, 11 runs (96 to 102 atoms): 201 to 328 s each on 32 vCPUs (AMD EPYC, Intel Xeon).", "r²SCAN+rVV10 relaxation of a molecule in VASP, with the learned potential PET-MAD choosing the steps (2 atoms): 57 s on 8 vCPUs (AMD EPYC).", "r²SCAN+rVV10 single point of a molecule in VASP, after a rough start in RPBE (2 atoms): 91 s on 8 vCPUs (AMD EPYC).", "relaxations with the learned potential PET-MAD and D3(BJ) (100 atoms): 177 s on 8 vCPUs (Intel Xeon).", "search for the step's paths with the learned potential PET-MAD and D3(BJ) (102 atoms): 2,196 s on 16 vCPUs (AMD EPYC).", "starts for a second search with the learned potential PET-MAD and D3(BJ) (102 atoms): 251 s on 8 vCPUs (Intel Xeon).", "searches for saddles and their ends with a learned potential, and not DFT (102 atoms): 24 s on one shared H100.", "single points on a second search's paths with the learned potential PET-MAD and D3(BJ) (102 atoms): 153 s on 4 vCPUs (Intel Xeon).", "r²SCAN+rVV10 search for saddles and their ends in VASP, with the learned potential PET-MAD choosing the steps (102 atoms): 1,526 s on 32 vCPUs (Intel Xeon).", "rev-vdW-DF2 single point in VASP, after a rough start in RPBE, 3 runs (100 to 102 atoms): 182 to 258 s each on 16 vCPUs (Intel Xeon).", "RPBE single point in VASP, after a rough start in RPBE, 3 runs (100 to 102 atoms): 221 to 249 s each on 16 vCPUs (AMD EPYC, Intel Xeon).", "HSE06-D3(BJ) single point in VASP, after a rough start in RPBE, 3 runs (100 to 102 atoms): 457 to 676 s each on 32 vCPUs (AMD EPYC).", "rev-vdW-DF2 single point of a molecule in VASP, after a rough start in RPBE (2 atoms): 48 s on 8 vCPUs (AMD EPYC).", "RPBE single point of a molecule in VASP, after a rough start in RPBE (2 atoms): 26 s on 8 vCPUs (AMD EPYC).", "HSE06-D3(BJ) single point of a molecule in VASP, after a rough start in RPBE (2 atoms): 37 s on 8 vCPUs (AMD EPYC).", "r²SCAN+rVV10 force constants by finite differences in VASP, 2 runs (100 to 102 atoms): 2,536 to 3,644 s each on 32 vCPUs (AMD EPYC).", "r²SCAN+rVV10 force constants by finite differences in VASP (2 atoms): 359 s on 8 vCPUs (AMD EPYC)."]}